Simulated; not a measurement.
{"formula": "Nb2Fe3Cu", "space_group": "P6_3/mmc", "property": "optical response and colour of a metal", "method": {"name": "r²SCAN", "program": "dft", "known_error": "In our tests on 21 metals, its reflectance near 633 nm missed the measured one by 4 percentage points in the median, but by 19 to 28 in copper, TiN and AuAl₂, and in an earlier test by 38 in VN."}, "notes": ["The spectrum is that of independent particles, without local fields or spin–orbit coupling. The free electrons' damping isn't calculated, but taken as 0.1 eV. The transitions between bands are smeared by 0.1 eV, and their lifetimes, which would smooth peaks and dips, are left out.", "A reflectance is a flat surface's at normal incidence, and the colour is that of its mirror reflection in daylight. They and ε are means over polarisations. The film is free-standing and has that mean ε, and the sunlight is AM1.5G. The sphere is far smaller than the wavelength, and a value for a range is a mean over photon energy.", "These are the figures of the magnetic order that is given, and can change much with that order. The plasma energy and colour can be far off if the moments are false.", "The lowest plasmon is taken as the first energy at which ε₁ rises through zero with an ε₂ under 2, or under 5 if that zero is sharp. The strongest peak of energy loss can lie far higher. Over 8 eV ε₁ often grazes zero, so the plasmon can be many eV wide, and another zero could have counted. Its energy hasn't been tested against measurement.", "The remaining notes are on the crystal's structure and ground state.", "r²SCAN puts the magnetic metals Cr, Fe and Co too low in energy beside many of their compounds, so one that has been made can seem unstable, most of all where that element is among its competing phases.", "r²SCAN can give a metal moments that are too large, or that the real one lacks, and can choose the wrong order."], "values": {"unscreened_plasma_energy_of_free_electrons_eV": 2.5, "least_unscreened_plasma_energy_over_polarisations_eV": 2.08, "polarisation_of_plasmon_and_onset": "across c", "lowest_plasmon_eV": 18.77, "interband_onset_eV": null, "reflectance_percent": {"450 nm": 61, "550 nm": 62, "633 nm": 63, "650 nm": 63}, "permittivity_at_633_nm": {"ε1": -5.1, "ε2": 31}, "interband_ε2": {"0.5 eV": 111, "0.75 eV": 81, "1 eV": 60, "1.25 eV": 46, "1.5 eV": 38, "2 eV": 30, "3 eV": 17, "5 eV": 9.6}, "plasmonic_quality_−ε1/ε2_at_633_nm": 0.16, "colour_CIELAB": {"L*": 83, "a*": 1, "b*": 1, "C*": 1}, "sunlight_absorbed_by_an_opaque_piece_percent": 35, "daylight_through_a_10_nm_film_percent": 15, "width_of_hyperbolic_range_eV": 0.0, "absorption_of_a_small_sphere_in_water_um2_per_um3": {"400 to 700 nm": 11, "700 to 1350 nm": 3.4}, "mean_interband_ε2_from_800_to_2500_nm": 64}, "structure": {"cell": {"a": 4.817, "c": 8.047}, "sites": [["Nb", "4f", "1/3", "2/3", 0.06], ["Fe", "6h", 0.8305, 0.661, 0.25], ["Cu", "2a", 0, 0, 0]], "relaxed_in": "r²SCAN", "starting_structure": "a calculated one from the Alexandria database"}, "ground_state": {"method": "r²SCAN", "program": "dft", "energy_above_hull_meV_per_atom": 19, "magnetic_order": "antiferromagnetic"}, "notes_on_the_results": {"notes": ["The free electrons' plasma energy is 2.50 eV (2.7 across c and 2.1 along c). The plasmon is given for light polarised across c, where the crystal conducts best. That polarisation's ε₁ first rises through zero at 9.33 eV, but with an ε₂ of 2.2 that is too damped to count as a plasmon. With such a loss a zero counts only if its width is under a fifth of its energy, and this one's width is 2.86 eV. The lowest zero that is sharp, or has little loss, is the plasmon at 18.77 eV.", "For light polarised across c, the ε₂ of the transitions between bands is already over 1 at 0.3 eV, the lowest energy that is looked at, so no onset is given. A clear window, in which it stays under 1 just above the plasmon, is looked for only where the plasmon lies under 5 eV.", "At 633 nm, by axis, ε is −8.1 + 33i across c and 1.0 + 26i along c. Depending on the polarisation, it reflects 66% across c and 57% along c, a contrast of 9 points.", "The absorption of a small sphere of it in water has no strong, clear peak between 0.5 and 5 eV, but rises to 54 μm² per μm³ by 5 eV. The sphere's plasmon needs ε₁ near −3.5 and a small ε₂.", "From 0.3 eV, the lowest energy that is looked at, to 0.87 eV, ε₁ is negative for one polarisation and positive for another, and that is the widest of several such stretches. But to count as hyperbolic it has to be larger in size than ε₂ in both, and no such range is 0.05 eV wide. Within that stretch it comes nearest at 0.30 eV, where ε is −21 + 196i across c and 30 + 151i along c."]}, "run_times": {"this_property": ["r²SCAN single point with independent-particle optics (12 atoms, 600 k-points, 196 bands, k·p interpolation between the k-points, spin-polarised): 87 s on 16 vCPUs (AMD EPYC)."]}}